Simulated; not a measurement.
{"formula": "V4O5F7", "space_group": "P1", "property": "electric field gradients and quadrupole couplings", "method": {"name": "r²SCAN+U (U = 1 eV on V)", "program": "dft", "known_error": "In our tests on 74 crystals, none a known magnet or with a U, 83 quadrupole couplings lay typically 10% from the measured ones, but small ones can be far off, and in four salts with nearly degenerate d orbitals Fe's Mössbauer splittings were mostly 1.6 to 3 times too large."}, "notes": ["The gradients are for atoms at rest. Vzz is the tensor's principal value of largest size. A coupling is the size of eQVzz/h, for the isotope's tabulated quadrupole moment Q (Stone, IAEA, INDC(NDS)-0833, 2021). A site's number counts its element's sites in the structure's order.", "The gradients are those of the magnetic state, whose order, uneven filling of the orbitals or slight distortion can give a site a gradient or an asymmetry that the structure's symmetry forbids. Where it makes a site's atoms differ, the largest is given. An NQR line leaves out the hyperfine field of that order, which would split it.", "The remaining notes are on the crystal's structure and ground state.", "In our tests on five chlorides and bromides, the gap in r²SCAN with a U was up to 1.5 eV too narrow. We have tested no fluoride, whose gap may be several eV too narrow.", "r²SCAN+U can choose the wrong magnetic order, or give one to a crystal that really has none.", "A U can give moments to a compound with one d electron that really has none, as it does the metal SrVO₃, and VO₂, whose ions really pair."], "caution": "Some of these results are doubtful; see the notes after them.", "structure": {"cell": {"a": 5.112, "b": 5.242, "c": 8.903, "alpha": 72.96, "beta": 89.68, "gamma": 61.26}, "sites": [["V", "1a", 0, 0, 0], ["V", "1a", 0.2183, 0.5182, 0.7651], ["V", "1a", 0.5417, 0.0157, 0.5031], ["V", "1a", 0.7772, 0.5241, 0.2591], ["O", "1a", 0.0333, 0.7993, 0.8828], ["O", "1a", 0.0864, 0.2904, 0.8549], ["O", "1a", 0.569, 0.2635, 0.3527], ["O", "1a", 0.9003, 0.7812, 0.5917], ["O", "1a", 0.9105, 0.754, 0.1815], ["F", "1a", 0.0826, 0.2499, 0.4419], ["F", "1a", 0.4145, 0.7569, 0.6757], ["F", "1a", 0.4232, 0.7543, 0.0949], ["F", "1a", 0.4573, 0.2549, 0.6412], ["F", "1a", 0.5289, 0.7626, 0.3917], ["F", "1a", 0.5767, 0.29, 0.9351], ["F", "1a", 0.9738, 0.2362, 0.1501]], "relaxed_in": "r²SCAN+U (U = 1 eV on V)", "starting_structure": "a calculated one from the Materials Project"}, "values": {"sites": {"V1": {"Vzz_1e21_V_per_m2": -3.26, "asymmetry": 0.68, "Vzz_axis": "at 88° to its shortest bond (to O)", "isotope": "51V", "quadrupole_coupling_size_MHz": 4.1, "highest_NQR_line_MHz": 0.836}, "V2": {"Vzz_1e21_V_per_m2": 2.1, "asymmetry": 0.65, "Vzz_axis": "at 86° to its shortest bond (to O)", "isotope": "51V", "quadrupole_coupling_size_MHz": 2.64, "highest_NQR_line_MHz": 0.541}, "V3": {"Vzz_1e21_V_per_m2": 6.93, "asymmetry": 0.88, "Vzz_axis": "at 88° to its shortest bond (to O)", "isotope": "51V", "quadrupole_coupling_size_MHz": 8.72, "highest_NQR_line_MHz": 1.71}, "V4": {"Vzz_1e21_V_per_m2": -1.98, "asymmetry": 0.88, "Vzz_axis": "at 89° to its shortest bond (to O)", "isotope": "51V", "quadrupole_coupling_size_MHz": 2.5, "highest_NQR_line_MHz": 0.49}, "O1": {"Vzz_1e21_V_per_m2": 1.24, "asymmetry": 0.63, "isotope": "17O", "quadrupole_coupling_size_MHz": 0.766, "highest_NQR_line_MHz": 0.216}, "O2": {"Vzz_1e21_V_per_m2": 0.82, "asymmetry": 0.9, "isotope": "17O", "quadrupole_coupling_size_MHz": 0.508, "highest_NQR_line_MHz": 0.136}, "O3": {"Vzz_1e21_V_per_m2": -3.59, "asymmetry": 0.53, "isotope": "17O", "quadrupole_coupling_size_MHz": 2.22, "highest_NQR_line_MHz": 0.635}, "O4": {"Vzz_1e21_V_per_m2": -5.19, "asymmetry": 0.11, "isotope": "17O", "quadrupole_coupling_size_MHz": 3.21, "highest_NQR_line_MHz": 0.961}, "O5": {"Vzz_1e21_V_per_m2": 1.24, "asymmetry": 0.74, "isotope": "17O", "quadrupole_coupling_size_MHz": 0.767, "highest_NQR_line_MHz": 0.212}, "F1": {"Vzz_1e21_V_per_m2": 10.9, "asymmetry": 0.16}, "F2": {"Vzz_1e21_V_per_m2": 9.61, "asymmetry": 0.15}, "F3": {"Vzz_1e21_V_per_m2": 13.1, "asymmetry": 0.07}, "F4": {"Vzz_1e21_V_per_m2": 13.4, "asymmetry": 0.11}, "F5": {"Vzz_1e21_V_per_m2": 11.9, "asymmetry": 0.35}, "F6": {"Vzz_1e21_V_per_m2": 12.3, "asymmetry": 0.27}, "F7": {"Vzz_1e21_V_per_m2": 11.4, "asymmetry": 0.13}}}, "ground_state": {"method": "r²SCAN+U", "program": "dft", "energy_above_hull_meV_per_atom": 10, "magnetic_order": "antiferromagnetic"}, "notes_on_the_results": {"notes": ["By Löwdin's projections, V1's d orbitals hold 3.11 electrons, and dxy + dx²−y² − (dxz + dyz)/2 − dz² is −0.22, with z along the axis of Vzz; V2's d orbitals hold 3.11 electrons, and dxy + dx²−y² − (dxz + dyz)/2 − dz² is −0.09, with z along the axis of Vzz; V3's d orbitals hold 3.09 electrons, and dxy + dx²−y² − (dxz + dyz)/2 − dz² is +0.22, with z along the axis of Vzz. These counts move charge from anions to cations, so they compare only between sites with like neighbours, and to about 0.03 electron. A positive imbalance makes Vzz more positive, but uneven p orbitals, which aren't counted, often outweigh it.", "Where the asymmetry is near 1, Vzz's sign and axis say little.", "The remaining notes are on the crystal's structure and ground state.", "The electrons with a U may settle in several states, and this is the lowest that a search found in this cell."]}, "run_times": {"this_property": ["r²SCAN+U single point with electric field gradients (32 atoms, 128 k-points, spin-polarised): 1.8 min on 16 vCPUs (AMD EPYC).", "r²SCAN+U single point (32 atoms, 128 k-points, spin-polarised): 2.0 min on 16 vCPUs (AMD EPYC).", "Together these used 60 vCPU-minutes."]}}